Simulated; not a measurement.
{"formula": "CeNi4Si", "space_group": "Cmmm", "property": "optical response and colour of a metal", "method": {"name": "r²SCAN", "program": "dft", "known_error": "In our tests on 21 metals, its reflectance near 633 nm missed the measured one by 4 percentage points in the median, but by 19 to 28 in copper, TiN and AuAl₂, and in an earlier test by 38 in VN."}, "notes": ["The spectrum is that of independent particles, without local fields or spin–orbit coupling. The free electrons' damping isn't calculated, but taken as 0.1 eV. The transitions between bands are smeared by 0.1 eV, and their lifetimes, which would smooth peaks and dips, are left out.", "A reflectance is a flat surface's at normal incidence, and the colour is that of its mirror reflection in daylight. They and ε are means over polarisations. The film is free-standing and has that mean ε, and the sunlight is AM1.5G. The sphere is far smaller than the wavelength, and a value for a range is a mean over photon energy.", "Correlation, which makes the electrons of a narrow f band heavier, is left out, so the real plasma energies are probably lower. r²SCAN misplaces the f levels of Ce, so the transitions from or to them are unreliable.", "The lowest plasmon is taken as the first energy at which ε₁ rises through zero with an ε₂ under 2, or under 5 if that zero is sharp. The strongest peak of energy loss can lie far higher. Over 8 eV ε₁ often grazes zero, so the plasmon can be many eV wide, and another zero could have counted. Its energy hasn't been tested against measurement.", "The remaining notes are on the crystal's structure and ground state.", "r²SCAN leaves the 4f electron of trivalent Ce at the Fermi level, which can make an insulator a metal. A partly filled 4f shell has several states in r²SCAN, and a calculation can end in one that is up to 0.1 eV per atom above the lowest."], "values": {"unscreened_plasma_energy_of_free_electrons_eV": 3.72, "least_unscreened_plasma_energy_over_polarisations_eV": 3.2, "polarisation_of_plasmon_and_onset": "along b", "lowest_plasmon_eV": 16.3, "interband_onset_eV": null, "reflectance_percent": {"450 nm": 54, "550 nm": 60, "633 nm": 64, "650 nm": 65}, "permittivity_at_633_nm": {"ε1": -8.9, "ε2": 22}, "interband_ε2": {"0.5 eV": 69, "0.75 eV": 56, "1 eV": 55, "1.25 eV": 46, "1.5 eV": 35, "2 eV": 21, "3 eV": 13, "5 eV": 6.2}, "plasmonic_quality_−ε1/ε2_at_633_nm": 0.4, "colour_CIELAB": {"L*": 82, "a*": 1, "b*": 7, "C*": 7}, "sunlight_absorbed_by_an_opaque_piece_percent": 35, "daylight_through_a_10_nm_film_percent": 23, "width_of_hyperbolic_range_eV": 0.0, "absorption_of_a_small_sphere_in_water_um2_per_um3": {"400 to 700 nm": 17, "700 to 1350 nm": 3.6}, "mean_interband_ε2_from_800_to_2500_nm": 51}, "structure": {"cell": {"a": 5.031, "b": 8.079, "c": 3.991}, "sites": [["Ce", "2a", 0, 0, 0], ["Ni", "4f", 0.25, 0.25, 0.5], ["Ni", "4i", 0, 0.3383, 0], ["Si", "2c", 0.5, 0, 0.5]], "relaxed_in": "r²SCAN", "starting_structure": "a calculated one from the Materials Project"}, "ground_state": {"method": "r²SCAN", "program": "dft", "energy_above_hull_meV_per_atom": 0, "magnetic_order": "none"}, "notes_on_the_results": {"notes": ["The free electrons' plasma energy is 3.72 eV (3.2 along a, 4.3 along b and 3.6 along c). The plasmon is given for light polarised along b, where the crystal conducts best. With the transitions between bands, the lowest plasmon lies at 16.30 eV, where that polarisation's ε₁ rises through zero and ε₂, with the free electrons' part, is 0.88.", "For light polarised along b, the ε₂ of the transitions between bands is already over 1 at 0.3 eV, the lowest energy that is looked at, so no onset is given. A clear window, in which it stays under 1 just above the plasmon, is looked for only where the plasmon lies under 5 eV.", "At 633 nm, depending on the polarisation, it reflects 67% along a, 65% along b and 62% along c, a contrast of 5 points.", "The absorption of a small sphere of it in water has no strong, clear peak between 0.5 and 5 eV, but rises to 75 μm² per μm³ by 5 eV. The sphere's plasmon needs ε₁ near −3.5 and a small ε₂.", "From 4.94 eV to 8 eV, the highest that is looked at, ε₁ is negative for one polarisation and positive for another, and that is the widest of several such stretches. But to count as hyperbolic it has to be larger in size than ε₂ in both, and no such range is 0.05 eV wide. Within that stretch it comes nearest at 7.92 eV, where ε is −1.5 + 6.4i along a, −1.9 + 4.1i along b and 1.0 + 4.6i along c."]}, "run_times": {"this_property": ["r²SCAN single point with independent-particle optics (6 atoms, 756 k-points, 58 empty bands): 10 min on 4 vCPUs (AMD EPYC)."]}}